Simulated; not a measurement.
{"formula": "KZnPuS3", "space_group": "Cmcm", "property": "effective masses", "method": {"name": "r²SCAN+rVV10 without spin–orbit coupling or phonons, as the bare bands' conductivity masses, averaged over each edge's carriers at 300 K", "program": "The DFT code and BoltzTraP2 26.3.1", "known_error": "We have no test on magnets or on bands as narrow as its electrons', whose masses depend strongly on the functional, and whose real carriers often hop as small polarons."}, "notes": ["A carrier's mass is the harmonic mean over directions.", "The distance to the next band is the least at one k-point, among the states within 0.1 eV of the edge.", "A density-of-states mass is that of one band with both spins which would hold as many carriers.", "The moments are held in their order, which a real crystal may have lost at 300 K. Another order, even of nearly the same energy, can halve or double a heavy mass.", "Values are capped at 50 mₑ. A heavier mass is only rough, and the interpolation's noise can make it far too light.", "In reality an actinide's 5f bands are much changed by spin–orbit coupling and by correlation, which are left out, so the figures for any edge that is made of them are only a rough guide.", "Coordinates of k are in the reciprocal axes of the conventional cell.", "The remaining notes are on the crystal's structure and ground state.", "A partly filled 5f shell has several states in r²SCAN, and a calculation can end in one that is up to 0.1 eV per atom above the lowest, with another gap and another ranking of the magnetic orders.", "r²SCAN puts the filled 5f levels of plutonium too high and the empty ones too low, so the real gap may be much wider than r²SCAN's.", "r²SCAN+rVV10 can choose the wrong magnetic order, or give one to a crystal that really has none."], "caution": "Some of these results are doubtful; see the notes after them.", "structure": {"cell": {"a": 4.032, "b": 13.737, "c": 10.824}, "sites": [["K", "4c", 0, 0.2563, 0.25], ["Zn", "4c", 0, 0.5385, 0.25], ["Pu", "4a", 0, 0, 0], ["S", "4c", 0, 0.9382, 0.25], ["S", "8f", 0, 0.372, 0.5714]], "relaxed_in": "r²SCAN+rVV10", "starting_structure": "a calculated one from the Alexandria database"}, "values": {"electron_mass_mₑ": 4.3, "electron_masses_by_direction_mₑ": {"along c": 2.0, "along a": 4.9, "along b": "over 50"}, "electron_density_of_states_mass_mₑ": 4.7, "effective_density_of_conduction_states_at_300_K_per_cm3": 2.6e+20, "conduction_bottom_at": "zone-boundary point k = (0.5, 0.5, 0)", "distance_to_the_next_conduction_band_of_its_spin_eV": 0.1, "distance_to_the_conduction_bottom_of_the_other_spin_eV": 1.14, "hole_mass_mₑ": 1.6, "hole_masses_by_direction_mₑ": {"along c": 0.66, "along a": 2.9, "along b": "over 50"}, "hole_density_of_states_mass_mₑ": 2.1, "effective_density_of_valence_states_at_300_K_per_cm3": 7.6e+19, "valence_top_at": "Γ", "distance_to_the_next_valence_band_of_its_spin_eV": 0.08, "distance_to_the_valence_top_of_the_other_spin_eV": 1.75}, "ground_state": {"method": "r²SCAN+rVV10", "program": "dft", "energy_above_hull_meV_per_atom": 33, "magnetic_order": "ferromagnetic", "kind_of_order_is_decided_in_this_method": false}, "notes_on_the_results": {"notes": ["Electrons, whose edge lies at the zone-boundary point k = (0.5, 0.5, 0): 2.04 mₑ along c, 4.87 along a and over 470 along b, with a harmonic mean of 4.30. Their density-of-states mass, that of one band with both spins which would hold as many carriers as all their valleys do, is 4.75 mₑ. At the edge's own wavevector, the next band of its spin lies 0.20 eV higher. Among the states within 0.1 eV of the edge, that vertical distance falls to about 0.10 eV. The other spin's edge lies about 1.14 eV higher.", "Holes, whose edge lies at Γ: 0.66 mₑ along c, 2.87 along a and 190 along b, with a harmonic mean of 1.61. Their density-of-states mass, that of one band with both spins which would hold as many carriers as all their valleys do, is 2.09 mₑ. At the edge's own wavevector, the next band of its spin lies 0.18 eV lower. Among the states within 0.1 eV of the edge, that vertical distance falls to about 0.08 eV. The other spin's edge lies about 1.75 eV lower.", "The gap of these bands, 0.54 eV, is well under HSE06's, 2.23, so their edges may be other states than the real ones, or have other shapes.", "The remaining notes are on the crystal's structure and ground state.", "The ground state's moments on plutonium are the spins alone, without the orbital moments that spin–orbit coupling brings. The real moments on plutonium, and their order, may be quite different, or they may vanish.", "The magnetic order is undecided, since the lowest states are too close to rank with confidence."]}, "run_times": {"this_property": ["r²SCAN+rVV10 single point with band energies, 7 runs (12 atoms, 160 k-points, spin-polarised): from 44 s (bands at 42 k-points) to 2.1 min (bands at 251 k-points) on 16 vCPUs (Intel Xeon), summing to 9.7 min.", "BoltzTraP2, band interpolation and Boltzmann transport (12 atoms, 11 bands, 745 irreducible k-points): 23 s on 4 vCPUs (AMD EPYC).", "Together these used 2.6 vCPU-hours."]}}